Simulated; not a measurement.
{"formula": "Ba2InPbP", "space_group": "P2_1/m", "property": "optical response and colour of a metal", "method": {"name": "r²SCAN+rVV10", "program": "dft", "known_error": "In our tests on 21 metals, its reflectance near 633 nm missed the measured one by 4 percentage points in the median, but by 19 to 28 in copper, TiN and AuAl₂, and in an earlier test by 38 in VN."}, "notes": ["The spectrum is that of independent particles, without local fields or spin–orbit coupling. The free electrons' damping isn't calculated, but taken as 0.1 eV. The transitions between bands are smeared by 0.1 eV, and their lifetimes, which would smooth peaks and dips, are left out.", "A reflectance is a flat surface's at normal incidence, and the colour is that of its mirror reflection in daylight. They and ε are means over polarisations. The film is free-standing and has that mean ε, and the sunlight is AM1.5G. The sphere is far smaller than the wavelength, and a value for a range is a mean over photon energy. The dip is the lowest clear local minimum from 390 to 750 nm, and its place is only rough."], "caution": "Some of these results are doubtful; see the notes after them.", "structure": {"cell": {"a": 8.096, "b": 4.768, "c": 9.991, "beta": 106.52}, "sites": [["Ba", "2e", 0.1807, 0.25, 0.3908], ["Ba", "2e", 0.2299, 0.25, 0.9743], ["In", "2e", 0.519, 0.25, 0.7298], ["Pb", "2e", 0.6904, 0.25, 0.3037], ["P", "2e", 0.8388, 0.25, 0.8264]], "relaxed_in": "r²SCAN+rVV10", "starting_structure": "a calculated one from the Alexandria database"}, "values": {"unscreened_plasma_energy_of_free_electrons_eV": null, "polarisation_of_plasmon_and_onset": "none, as they are those of the mean ε", "lowest_plasmon_eV": null, "interband_onset_eV": 0.53, "reflectance_percent": {"450 nm": 36, "550 nm": 38, "633 nm": 42, "650 nm": 42}, "permittivity_at_633_nm": {"ε1": 6.8, "ε2": 12}, "dip_in_reflectance": {"wavelength_nm": 410, "reflectance_percent": 34}, "interband_ε2": {"0.5 eV": 0.51, "0.75 eV": 11, "1 eV": 15, "1.25 eV": 15, "1.5 eV": 13, "2 eV": 12, "3 eV": 8.2, "5 eV": 5.5}, "colour_CIELAB": {"L*": 69, "a*": 2, "b*": 3, "C*": 4}, "sunlight_absorbed_by_an_opaque_piece_percent": 59, "daylight_through_a_10_nm_film_percent": 38, "width_of_hyperbolic_range_eV": 0.0, "absorption_of_a_small_sphere_in_water_um2_per_um3": {"400 to 700 nm": 17, "700 to 1350 nm": 4.2}, "mean_interband_ε2_from_800_to_2500_nm": 12}, "ground_state": {"method": "r²SCAN+rVV10", "program": "dft", "energy_above_hull_meV_per_atom": 32, "magnetic_order": "none"}, "notes_on_the_results": {"notes": ["In this method it is a semimetal, whose few free carriers depend on how the Fermi level is smeared. Their plasma energy comes out about 0.4 eV (0.7 along b, 0.3 at 41° from c and 0.2 at 24° from a), which is too rough to count as a value, and the plasmon gets none either.", "Up to 8 eV, the mean ε₂ of the transitions between bands has a local peak of 16 at 1.1 eV. It first reaches 1 at 0.53 eV.", "At 633 nm, by axis, ε is −0.32 + 12i along b, 7.6 + 12i at 6° from c and 13 + 13i nearly perpendicular to the bc plane. Depending on the polarisation, the reflectance runs from 40 to 45%, a contrast of 5 points.", "The absorption of a small sphere of it in water has no strong, clear peak between 0.5 and 5 eV, but rises to 75 μm² per μm³ by 5 eV. The sphere's plasmon needs ε₁ near −3.5 and a small ε₂.", "From 3.75 eV to 5.59 eV, ε₁ is negative for one polarisation and positive for another, and that is the widest of several such stretches. But to count as hyperbolic it has to be larger in size than ε₂ in both, and no such range is 0.05 eV wide. Within that stretch it comes nearest at 5.17 eV, where ε is −2.6 + 5.1i perpendicular to the bc plane and 2.9 + 5.4i along c.", "The remaining notes are on the crystal's structure and ground state.", "The ground state's bands, in r²SCAN+rVV10, touch or overlap only slightly, and that functional can close a real gap.", "Spin–orbit coupling takes the ground state's density of states at the Fermi level from 0.03 to 0.07 per eV per atom."]}, "run_times": {"this_property": ["r²SCAN+rVV10 single point with independent-particle optics (10 atoms, 168 k-points, 84-point k-mesh for the optics, 170 bands, k·p interpolation between the k-points): 45 s on 16 vCPUs (Intel Xeon)."]}}